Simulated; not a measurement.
{"material": "amorphous Ge₂₅Sb₂₀Si₇Te₄₈", "nominal_atomic_percent": {"Ge": 25.0, "Sb": 20.0, "Si": 7.0, "Te": 48.0}, "how_its_cells_were_made": "A learned potential (a NEP) cooled 6 melts of about 100 atoms (starting temperature 1200 K) at 0.7 K/ps, under 0.3 GPa, and another, PET-MAD, annealed them. VASP, in r²SCAN+rVV10 without spin, then relaxed each glass's atoms and volume at 0 K. The melts were cooled under a load, which was chosen to bring six trial glasses near their measured densities. So fast a quench leaves more disorder than a real glass has, and the composition may really crystallise or unmix.", "cells": 6, "density": {"method": "The volume that VASP's r²SCAN+rVV10 gave after the learned potential's quench.", "known_error": "It was about 4% under the measured density in 32 chalcogenide glasses and films.", "g_per_cm3": 5.39}, "thermal_conductivity": {"method": "Calculated by the harmonic theory of Allen and Feldman, in r²SCAN+rVV10 without spin, by our plane-wave PAW DFT code. That relaxed each cell's atoms again at its volume, to 0.003 eV/Å, and found its force constants by perturbation theory, at 300 eV and Γ. They were interpolated to 4×4×4 wavevectors, with the long-ranged forces of the Born charges. Those forces are left out in cells 1, 2 and 6, and the levels there are smeared by 0.05 eV. A mode's diffusivity sums its couplings to the others by the heat flux, and we gave that sum's delta function a Gaussian's standard deviation of 0.31 to 0.32 meV, which is four spacings of the lower half of the modes. The modes have Bose–Einstein statistics, and the structure is frozen at every temperature. Anharmonicity, the long free paths of sound waves, any electrons' heat and a film's interfaces are left out.", "known_error": "It usually reads low, and it failed its check on changes. For about 35 chalcogenide glasses and films at room temperature, it gave a median of about 0.75 of the measured value, and 0.6 to 1.15 for eight in ten. Most bulk selenides read about 0.7, as did Ge₂Sb₂Te₅, the best-measured film, while one laboratory's films and two Te-rich glasses mostly read high. It followed the changes among bulk Ge–Ga–Se glasses, but among like tellurides it did worse than assuming none. Other temperatures are unchecked, and many such glasses soften or crystallise below 600 K.", "numerical_tests": "In tests on about ten chalcogenide cells, another k-point moved the value at 300 K by up to 4%, and the recommended 500 eV by about 1% at most. Leaving out the Born charges' forces lowered it by 2 to 6%. VASP's force constants, with our own sum, gave 7% more in one cell. Twice the atoms moved GeSe₂'s by −1 ± 3%.", "at_300_k_w_per_m_k": 0.142, "its_standard_error_over_the_cells": 0.004, "by_cell_at_300_k_w_per_m_k": {"1": 0.147, "2": 0.132, "3": 0.141, "4": 0.149, "5": 0.152, "6": 0.13}, "thermal_diffusivity_at_300_k_mm2_per_s": 0.116, "by_temperature_w_per_m_k": {"100 K": 0.133, "150 K": 0.138, "200 K": 0.14, "250 K": 0.141, "300 K": 0.142, "400 K": 0.142, "500 K": 0.143, "600 K": 0.143}, "notes_on_the_results": {"cautions": ["Cell 1: Its response to a field was very uneven, or off by over 10% by the program's estimate, so it was run again without the field."]}}, "minimum_thermal_conductivity": {"method": "Cahill and Pohl's formula, for comparison, with the speeds of sound from Voigt's averages of VASP's r²SCAN+rVV10 elastic constants. For those a learned potential proposed how the ions follow a strain.", "known_error": "It reads high. For about 35 chalcogenides, the value at 300 K was a median 1.3 times the measured one, and 1.1 to 2.1 for eight in ten. Such cells' Young's moduli average about 14% under the measured ones, so the speeds are probably a little low.", "longitudinal_and_transverse_speeds_km_per_s": [2.42, 1.32], "at_300_k_w_per_m_k": 0.27, "at_high_temperature_w_per_m_k": 0.28}, "thermodynamics": {"method": "Our harmonic sums over the same r²SCAN+rVV10 modes of our DFT code, at constant volume.", "known_error": "They weren't checked against measurements. They leave out anharmonicity, expansion, the glass transition and the configurational entropy.", "heat_capacity_j_per_g_k": {"100 K": 0.181, "150 K": 0.205, "200 K": 0.217, "250 K": 0.223, "300 K": 0.227, "400 K": 0.231, "500 K": 0.233, "600 K": 0.234}, "vibrational_entropy_at_300_k_j_per_k_and_mole_of_atoms": 45.4, "zero_point_energy_mev_per_atom": 22.4}, "vibrations": {"method": "Our sums over the same harmonic r²SCAN+rVV10 modes and Allen–Feldman diffusivities of our DFT code, with the cells pooled. A participation ratio is 1 where all atoms share a mode's energy equally.", "known_error": "They weren't checked against measurements. In four cells of various glasses, VASP's wavenumbers agreed within about 5 cm⁻¹ (root mean square). So small a cell describes the lowest band poorly, and overstates a localised mode's participation ratio.", "columns": ["per cent of the modes", "their mean diffusivity in mm²/s", "per cent of the conductivity at 300 K", "their mean participation ratio at Γ", "per cent of the infrared intensity at Γ, by the Born charges of cells 3, 4 and 5"], "by_wavenumber_per_cm": {"0 to 50": [19.9, 0.286, 50.9, 0.43, 6.9], "50 to 100": [31.8, 0.137, 38.6, 0.42, 21.4], "100 to 150": [17.6, 0.045, 6.9, 0.18, 32.7], "150 to 200": [16.8, 0.022, 3.1, 0.12, 17.1], "200 to 250": [6.5, 0.006, 0.3, 0.05, 3.6], "250 to 300": [1.4, 0.001, 0.0, 0.02, 1.5], "300 to 350": [3.2, 0.002, 0.0, 0.02, 9.4], "350 to 400": [2.6, 0.005, 0.1, 0.02, 7.4], "400 to 450": [0.2, 0.001, 0.0, 0.03, 0.1], "450 to 500": [0.1, 0.002, 0.0, 0.03, 0.0], "500 to 550": [0.1, 0.0, 0.0, 0.02, 0.0]}}, "dielectric_response": {"method": "Perturbation theory in r²SCAN+rVV10 by our DFT code, on one shifted k-point, with the ions' part from the harmonic modes at Γ. One soft mode can dominate that part in a cell, so these are medians over cells 3, 4 and 5.", "known_error": "These weren't checked against measurements, and defect levels in a quenched cell's gap can inflate them. In 99 chalcogenide cells the electronic constant was a median 6% above that of a method in VASP, and the static one 9%. In cells 3, 4 and 5, the program warned that the k-points may be too few for this response.", "electronic_dielectric_constant": 18.7, "static_dielectric_constant": 35.1, "mean_born_charges_e": {"Ge": 1.77, "Sb": 1.93, "Si": 1.79, "Te": -2.0}}, "run_times": ["r²SCAN+rVV10 relaxation, perturbation theory with a field and Allen–Feldman sums in our DFT code, 4 runs (100 atoms): 766 to 1,581 s each on 16 vCPUs (AMD EPYC).", "r²SCAN+rVV10 relaxation, perturbation theory and Allen–Feldman sums in our DFT code, 3 runs (100 atoms): 1,090 to 1,510 s each on 16 vCPUs (AMD EPYC)."]}